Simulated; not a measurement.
{"formula": "Na2LaTmTe4", "space_group": "P2/m", "property": "effective masses", "method": {"name": "r²SCAN+rVV10 without spin–orbit coupling or phonons, as the bare bands' conductivity masses, averaged over each edge's carriers at 300 K", "program": "Our DFT code and BoltzTraP2 26.3.1", "known_error": "We have no test with 4f electrons in the core, and in our tests against HSE06 with spin–orbit coupling, r²SCAN's mean masses were 8% off for the electrons of 12 semiconductors and 13% off for the holes of nine, which were mostly too light."}, "notes": ["A carrier's mass is the harmonic mean over directions.", "The distance to the next band is the least at one k-point, among the states within 0.1 eV of the edge.", "Spin–orbit coupling on its heavy atoms can change the masses markedly.", "Real 4f levels, which are left out, can lie within the gap, and then take the place of a band edge.", "Coordinates of k are in the reciprocal axes of the conventional cell.", "The remaining notes are on the crystal's structure and ground state.", "Tm is calculated as trivalent, with its 4f electrons held in the core, so their moment and levels are left out. Its PAW file is pslibrary's, regenerated with an added f projector that was set by agreement with VASP.", "Tm's empty 4f level may really lie below the conduction band, and narrow the gap.", "The gap in r²SCAN+rVV10 is typically 20 to 30% too narrow, by our tests.", "With spin–orbit coupling a gap in r²SCAN+rVV10 is usually too narrow, so it needn't be nearer the real one than the gap without.", "The ground state's values with spin–orbit coupling are our DFT code's without it, plus the changes that VASP finds in r²SCAN, since our DFT code can't add it with our PAW files that hold 4f electrons in the core."], "caution": "The crystal's structure or ground state is in some doubt; see the notes after the results.", "values": {"electron_mass_mₑ": 0.52, "electron_masses_by_direction_mₑ": {"along b": 0.45, "at 8° from the normal to the bc plane": 0.46, "at 8° from c": 0.75}, "electron_density_of_states_mass_mₑ": 0.88, "effective_density_of_conduction_states_at_300_K_per_cm3": 2.1e+19, "conduction_bottom_at": "zone-boundary point k = (0.5, 0.5, −0.5)", "distance_to_the_next_conduction_band_eV": 0.05, "hole_mass_mₑ": 0.74, "hole_masses_by_direction_mₑ": {"at 3° from a": 0.52, "along b": 0.64, "at 3° from the normal to the ab plane": 1.8}, "hole_density_of_states_mass_mₑ": 1.1, "effective_density_of_valence_states_at_300_K_per_cm3": 2.9e+19, "valence_top_at": "Γ", "distance_to_the_next_valence_band_eV": 0.0}, "structure": {"cell": {"a": 7.77, "b": 4.477, "c": 7.85, "beta": 109.19}, "sites": [["Na", "1a", 0, 0, 0], ["Na", "1e", 0.5, 0.5, 0], ["La", "1f", 0, 0.5, 0.5], ["Tm", "1g", 0.5, 0, 0.5], ["Te", "2m", 0.2611, 0, 0.7422], ["Te", "2n", 0.2677, 0.5, 0.2651]], "relaxed_in": "r²SCAN+rVV10", "starting_structure": "a calculated one from the Alexandria database"}, "ground_state": {"method": "r²SCAN+rVV10", "program": "our DFT code", "energy_above_hull_meV_per_atom": 12, "magnetic_order_without_4f_moments": "none"}, "notes_on_the_results": {"notes": ["The conduction band comes within 0.02 eV of its bottom at Γ too.", "The remaining notes are on the crystal's structure and ground state.", "The ground state's band edges weren't searched for again with spin–orbit coupling, so its gap with that may be too wide."]}, "run_times": {"this_property": ["Our DFT code, r²SCAN+rVV10 single point with band energies, 5 runs (8 atoms, 36 k-points): from 7 s (bands at 72 k-points) to 14 s (bands at 320 k-points) on 16 vCPUs, summing to 45 s.", "Our DFT code, r²SCAN+rVV10 single point with band energies (8 atoms, 36 k-points, bands at 56 k-points): 15 s on 4 vCPUs (Intel Xeon).", "BoltzTraP2, band interpolation and Boltzmann transport (8 atoms, 5 bands, 631 irreducible k-points): 28 s on 4 vCPUs (AMD EPYC).", "Together these used 15 vCPU-minutes."]}}